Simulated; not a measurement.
{"formula": "YZr2NiCu2Al3", "space_group": "Amm2", "property": "electric field gradients and quadrupole couplings", "method": {"name": "r²SCAN", "program": "our DFT code", "known_error": "In our tests on 74 crystals, 83 quadrupole couplings of various elements lay typically 10% from the measured ones, and within 25% four times in five, though small ones can be far off."}, "notes": ["The gradients are for atoms at rest. Vzz is the tensor's principal value of largest size. A coupling is the size of eQVzz/h, for the isotope's tabulated quadrupole moment Q (Stone, IAEA, INDC(NDS)-0833, 2021). A site's number counts its element's sites in the structure's order.", "The gradient at Ni is less sure than the known error says. In our repeats of gradients over 0.3 × 10²¹ V/m² that passed our other checks, our DFT code's and VASP's sizes differed by over a quarter at 17 of 48 sites of Ni and 12 of 44 of Ir, against 4% of all others."], "caution": "Some of these results are doubtful; see the notes after them.", "structure": {"cell": {"a": 4.027, "b": 11.481, "c": 6.632}, "sites": [["Y", "2a", 0, 0, 0], ["Zr", "4d", 0, 0.204, 0.3856], ["Ni", "2a", 0, 0, 0.5762], ["Cu", "4e", 0.5, 0.1713, 0.0907], ["Al", "2b", 0.5, 0, 0.3524], ["Al", "4e", 0.5, 0.1221, 0.7038]], "relaxed_in": "r²SCAN", "starting_structure": "a calculated one from the Open Quantum Materials Database"}, "values": {"sites": {"Y": {"Vzz_1e21_V_per_m2": -4.03, "asymmetry": 0.86}, "Zr": {"Vzz_1e21_V_per_m2": -5.05, "asymmetry": 0.57, "isotope": "91Zr", "quadrupole_coupling_size_MHz": 21.5, "highest_NQR_line_MHz": 6.11}, "Ni": {"Vzz_1e21_V_per_m2": -2.56, "asymmetry": 0.57, "isotope": "61Ni", "quadrupole_coupling_size_MHz": 10.0, "highest_NQR_line_MHz": 5.28}, "Cu": {"Vzz_1e21_V_per_m2": -2.1, "asymmetry": 0.64, "Vzz_axis": "along a", "isotope": "63Cu", "quadrupole_coupling_size_MHz": 11.2, "highest_NQR_line_MHz": 5.96}, "Al1": {"Vzz_1e21_V_per_m2": -0.94, "asymmetry": 0.68, "isotope": "27Al", "quadrupole_coupling_size_MHz": 3.32, "highest_NQR_line_MHz": 0.924}, "Al2": {"Vzz_1e21_V_per_m2": 0.68, "asymmetry": 0.52, "isotope": "27Al", "quadrupole_coupling_size_MHz": 2.4, "highest_NQR_line_MHz": 0.687}}}, "ground_state": {"method": "r²SCAN", "program": "our DFT code", "energy_above_hull_meV_per_atom": 28, "magnetic_order": "none"}, "notes_on_the_results": {"notes": ["By Löwdin's projections, Cu's d orbitals hold 9.64 electrons, and dxy + dx²−y² − (dxz + dyz)/2 − dz² is +0.01, with z along the axis of Vzz. These counts move charge from anions to cations, so they compare only between sites with like neighbours, and to about 0.03 electron. A positive imbalance makes Vzz more positive, but uneven p orbitals, which aren't counted, often outweigh it.", "At Y, Zr, Ni, Al1 and Al2, a coarser mesh of k-points may change the gradient by up to a quarter, or by 0.04 × 10²¹ V/m² where it is small.", "Where the asymmetry is near 1, Vzz's sign and axis say little."]}, "run_times": {"this_property": ["Our DFT code, r²SCAN single point with electric field gradients, 2 runs (9 atoms): 24 s (1,248 k-points) and 38 s (2,560 k-points) on 16 vCPUs (AMD EPYC).", "Our DFT code, r²SCAN single point (9 atoms, 576 k-points): 57 s on 4 vCPUs (AMD EPYC).", "Together these used 20 vCPU-minutes."]}}